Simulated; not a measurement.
{"formula": "Li2VWO6", "space_group": "P1", "property": "orbital make-up of the electronic states", "method": {"name": "r²SCAN+U (U = 1 eV on V and 3 eV on W), with Löwdin's projections of the states", "program": "our DFT code", "known_error": "In our tests on eleven compounds of Cr to Ni, VASP's U, which acts on other orbitals than our DFT code's, gave the d states 1 to 9 points more of the valence edge, in one made the lowest empty state another band's, and moved the d states' centre up by up to 0.4 eV and the anion's p down by up to 0.6 in the five where those were compared, while another choice of orbitals often changes a share by 10 to 60% of itself."}, "notes": ["Our DFT code projects the states on free atoms' orbitals, made orthogonal by Löwdin's method, and our own script averages over energy, so counts and shares are approximate.", "A shell's centre is the mean energy of the middle 80% of its filled states, over all its element's atoms, and its marks are the means around their 10% and 90% points. Its count includes its share of the bonds, so a formally empty shell has one too.", "What a shell has below the lowest energy that is counted, as in the 2s bands of N, O and F, is left out, so its count can be short.", "Energies are from the valence-band top, and states are counted down to −12 eV. A shell may have gaps between its marks, so its centre is a mean and needn't be a level. Weight in a distant band can pull a mark far out, and the centre too.", "The U lowers the filled states of the shell that it acts on and raises the empty ones, so these figures depend on its size.", "The shares of the highest filled and the lowest empty state are means over any states that are degenerate with them. Those within 0.3 eV can differ, since a flatter band nearby can outweigh that state.", "The rest of the states lies in shells that aren't named, such as most elements' outer s, or in no orbital, as between the atoms. Most metals' empty p shells aren't projected on, so their neighbours' counts and shares take in part of that weight.", "These states are calculated without spin–orbit coupling, which would split W 5d.", "The remaining notes are on the crystal's structure and ground state.", "r²SCAN+U can choose the wrong magnetic order, or give one to a crystal that really has none.", "A U can give moments to a compound with one d electron that really has none, as it does the metal SrVO₃, and VO₂, whose ions really pair."], "caution": "The crystal's structure or ground state is in some doubt; see the notes after the results.", "values": {"filled_shells": {"V 3d": {"electrons_per_atom": 2.9, "centre_eV": -3.75, "lower_mark_eV": -6.5, "upper_mark_eV": -0.1}, "W 5d": {"electrons_per_atom": 3.0, "centre_eV": -5.78, "lower_mark_eV": -6.8, "upper_mark_eV": -3.6}, "O 2p": {"electrons_per_atom": 4.9, "centre_eV": -3.95, "lower_mark_eV": -6.4, "upper_mark_eV": -2.1}}, "shares_within_0.3_eV_of_the_valence_band_top_percent": {"V 3d": 64, "O 2p": 30, "W 5d": 3, "the rest": 2}, "shares_within_0.3_eV_of_the_conduction_band_bottom_percent": {"V 3d": 66, "O 2p": 20, "W 5d": 11, "the rest": 3}, "shares_of_the_highest_filled_state_percent": {"V 3d": 63, "O 2p": 33, "W 5d": 2, "the rest": 2}, "shares_of_the_lowest_empty_state_percent": {"V 3d": 62, "W 5d": 19, "O 2p": 16, "the rest": 3}}, "structure": {"cell": {"a": 4.976, "b": 5.06, "c": 5.365, "alpha": 61.03, "beta": 62.71, "gamma": 61.02}, "sites": [["Li", "1a", 0, 0, 0], ["Li", "1a", 0.4707, 0.5031, 0.5051], ["V", "1a", 0.7751, 0.8016, 0.6528], ["W", "1a", 0.2522, 0.3025, 0.1481], ["O", "1a", 0.0591, 0.4073, 0.8532], ["O", "1a", 0.1606, 0.9163, 0.3437], ["O", "1a", 0.423, 0.639, 0.8589], ["O", "1a", 0.5401, 0.1505, 0.3565], ["O", "1a", 0.6708, 0.0285, 0.8529], ["O", "1a", 0.9099, 0.5415, 0.3559]], "relaxed_in": "r²SCAN+U (U = 1 eV on V and 3 eV on W)", "starting_structure": "a calculated one from the Alexandria database"}, "ground_state": {"method": "r²SCAN+U", "program": "our DFT code", "energy_above_hull_meV_per_atom": 34, "magnetic_order": "antiferromagnetic"}, "notes_on_the_results": {"notes": ["The remaining notes are on the crystal's structure and ground state.", "The electrons with a U may settle in several states, and this is the lowest that a search found in this cell."]}, "run_times": {"this_property": ["Our DFT code, r²SCAN+U single point with density of states (20 atoms, 108 k-points, 1,183-point k-mesh for the density of states, spin-polarised): 3.4 min on 16 vCPUs (Intel Xeon)."]}}